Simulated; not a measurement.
{"formula": "Ba4PdAg3", "space_group": "Pmm2", "property": "orbital make-up of the electronic states", "method": {"name": "r²SCAN, with Löwdin's projections of the states", "program": "our DFT code", "known_error": "In our tests on 61 crystals, our DFT code and VASP agreed within 0.05 eV on a centre and 1 point on a share nine times in ten, but another choice of orbitals often changes a share by 10 to 60% of itself, and typically moves a centre by 0.1 eV, or by 0.3 for an early metal's d and 0.7 for a metal's p."}, "notes": ["Our DFT code projects the states on free atoms' orbitals, made orthogonal by Löwdin's method, and our own script averages over energy, so counts and shares are approximate.", "A shell's centre is the mean energy of the middle 80% of its filled states, over all its element's atoms, and its marks are the means around their 10% and 90% points. Its count includes its share of the bonds, so a formally empty shell has one too.", "Energies are from the Fermi level, and states are counted down to −12 eV, or −17 for Ba 5p. A shell may have gaps between its marks, so its centre is a mean and needn't be a level. Weight in a distant band can pull a mark far out, and the centre too.", "Densities of states are of both spins, and are converged to about 5%, except beside narrow peaks and in dips. Those at the Fermi level are averaged over about 0.1 eV, so beside a steep edge they take in its tail.", "The rest of the states lies in shells that aren't named, such as most elements' outer s, or in no orbital, as between the atoms. Most metals' empty p shells aren't projected on, so their neighbours' counts and shares take in part of that weight.", "The empty d shell of Ba is projected on for the shares, and not for the counts.", "The d shell of Ba is wide enough to take in part of the neighbours' states, so its weight at the Fermi level can be too high.", "These states are calculated without spin–orbit coupling, which would split Ba 5p."], "structure": {"cell": {"a": 4.597, "b": 4.899, "c": 12.365}, "sites": [["Ba", "1a", 0, 0, 0], ["Ba", "1b", 0, 0.5, 0.2892], ["Ba", "1c", 0.5, 0, 0.5258], ["Ba", "1d", 0.5, 0.5, 0.787], ["Pd", "1a", 0, 0, 0.7212], ["Ag", "1b", 0, 0.5, 0.588], ["Ag", "1c", 0.5, 0, 0.2132], ["Ag", "1d", 0.5, 0.5, 0.0811]], "relaxed_in": "r²SCAN", "starting_structure": "a calculated one from the Alexandria database"}, "values": {"filled_shells": {"Ba 5p": {"electrons_per_atom": 6.0, "centre_eV": -14.37, "lower_mark_eV": -14.6, "upper_mark_eV": -14.1}, "Pd 4d": {"electrons_per_atom": 9.7, "centre_eV": -2.47, "lower_mark_eV": -2.9, "upper_mark_eV": -2.1}, "Ag 4d": {"electrons_per_atom": 9.9, "centre_eV": -5.0, "lower_mark_eV": -5.5, "upper_mark_eV": -4.6}}, "states_at_the_fermi_level_per_eV_per_atom": 0.72, "mean_states_per_eV_per_atom_in_ranges_from_the_fermi_level": {"−1.5 to 0 eV": 0.4, "−0.3 to 0 eV": 0.66, "0 to 0.3 eV": 0.77, "0 to 1.5 eV": 1.1}, "shares_at_the_fermi_level_percent": {"Ba 5d": 64, "Pd 4d": 2, "Ag 4d": 1, "the rest": 33}, "states_at_the_fermi_level_per_eV_per_atom_of_its_element": {"Ba 5d": 0.92, "Pd 4d": 0.11, "Ag 4d": 0.026}}, "ground_state": {"method": "r²SCAN", "program": "our DFT code", "energy_above_hull_meV_per_atom": 8, "magnetic_order": "none"}, "notes_on_the_results": {"notes": ["Within 1.5 eV of the Fermi level the density of states, per eV and atom and averaged over about 0.1 eV, is highest (1.67) at +1.15 eV. Within 1.5 eV of the Fermi level it is lowest (0.069) at −0.95 eV."]}, "run_times": {"this_property": ["Our DFT code, r²SCAN single point with density of states, 2 runs (8 atoms, 168 k-points, 1,176-point k-mesh for the density of states): 50 to 59 s each on 16 vCPUs (AMD EPYC).", "Of these, the runs added for the analysis of the shells (methods run: r²SCAN) used 16 vCPU-minutes.", "Of these, the runs added for the analysis of the Fermi level (methods run: r²SCAN) used 13 vCPU-minutes.", "A calculation may also rest on runs that weren't added for it."]}}